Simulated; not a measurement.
{"material": "amorphous La₄₈Hf₂₅Al₁₇Mg₁₀ oxynitride with 29% N", "family": "amorphous high-κ oxides", "design": {"base": "La", "second": "Al", "second_percent": 17, "third": "Hf", "third_percent": 25, "fourth": "Mg", "fourth_percent": 10, "nitrogen": 29}, "nominal_atomic_percent": {"Al": 7.16, "Hf": 10.52, "La": 20.21, "Mg": 4.21, "N": 16.79, "O": 41.11}, "method": "One cell of this glass, which learned potentials quenched from the melt and DFT then relaxed. One cell's values scatter about the glass's. Springs kept the hot anions from pairing. So fast a quench leaves more disorder than a real glass has, and the composition may really crystallise or unmix. VASP then calculated the cells in r²SCAN+rVV10 at one k-point, without spin. A cell counts as relaxed if no force is over 0.15 eV/Å. A learned potential proposes how the ions follow a strain or a field, and directions in which it slides are pinned. That can leave one cell's modulus a fifth too high. The moduli are Voigt's averages, an upper bound. Neighbours are counted within 1.32 times the cation's usual distance to its three nearest anions, and their means are over the cations. The mean bond length averages each kind of bond's median. The formation energy is from the elements' crystals and molecules, whose runs had their own cutoff and k-meshes, with no correction. The electrons' responses are plain r²SCAN's. The spectrum is of independent electrons on a finer mesh, with the empty bands raised by HSE06's shift. Tauc's line is fitted where α is 30,000 to 200,000 per cm, and no gap is given where it ends well below the cells' lowest transitions. The index is at 633 nm, from ε∞ in a finite field, with that spectrum's dispersion.", "check_against_measurements": {"summary": "Against measurements on dense films and bulk glasses of oxides and oxynitrides, this method's mean error, and its root-mean-square error in a change, were: density 1% low and 5% (45 cases); Young's modulus 18% low and 21% (29 cases); index 1% high and 3% (34 cases); dielectric constant κ 3% low and 37% (76 cases); Tauc gap 13% low and 23% (31 cases, and 1 with no value). Over amorphous materials of all sorts, they were 1% high and 2% for 50 bond lengths, and 1% high and 13% for 53 coordination numbers. No formation energy or thermal conductivity was compared.", "properties": {"density": {"bar": "met", "least_change_taken_as_resolved": "12%"}, "Young's modulus": {"bar": "missed, with an error in a change of 21% (23% among films), against a bar of 11% and 64% for predicting no change", "least_change_taken_as_resolved": "26%"}, "refractive index": {"bar": "missed, with an error in a change of 4.1% among films, against a bar of 3.5% and 19% for predicting no change", "least_change_taken_as_resolved": "7%"}, "dielectric constant κ": {"bar": "missed, with an error in a change of 37% (45% among films), against a bar of 15% and 90% for predicting no change", "least_change_taken_as_resolved": "57%"}, "Tauc gap": {"bar": "missed, with an error in a change of 23%, against a bar of 9% and 39% for predicting no change", "least_change_taken_as_resolved": "26%"}, "mean bond length": {"bar": "missed, with an error in a change of 2.7% among films, against a bar of 2% and 22% for predicting no change", "least_change_taken_as_resolved": "4%"}, "mean coordination number": {"bar": "missed, with an error in a change of 13% (15% among films), against a bar of 10% and 69% for predicting no change", "least_change_taken_as_resolved": "17%"}}}, "known_limit": "In the comparison with measurements, five of nine films with much La or Zr had a calculated κ of 1.6 to 1.8 times the measured one, though two of LaLuO₃ had a third too little. So a rise in κ that comes from adding either may not be real.", "atoms_in_the_cell": {"Al": 8, "Hf": 10, "La": 21, "Mg": 4, "N": 17, "O": 42}, "density_g_per_cm3": 6.296, "youngs_modulus_gpa": 91.615, "mean_coordination": 5.442, "mean_bond_length_angstrom": 2.282, "formation_energy_ev_per_atom": -2.92, "bulk_modulus_gpa": 82.396, "shear_modulus_gpa": 34.843, "failures": [], "structure_from_the_learned_potential": {"cubic_cell_side_angstrom": 11.654, "positions_angstrom": {"Al": [[5.102, 7.885, 8.804], [8.076, 2.563, 3.081], [9.977, 4.978, 6.692], [9.402, 11.022, 8.114], [5.476, 10.237, 10.872], [7.478, 9.005, 9.691], [11.278, 10.046, 1.874], [11.099, 4.507, 9.505]], "Hf": [[7.772, 7.684, 6.429], [2.287, 9.142, 7.226], [8.707, 2.685, 8.745], [3.61, 0.213, 6.976], [10.196, 1.716, 5.77], [3.144, 8.653, 1.52], [2.904, 5.683, 3.732], [4.16, 6.194, 6.693], [3.198, 0.049, 0.414], [6.103, 5.105, 4.122]], "La": [[8.275, 0.236, 11.428], [0.725, 0.915, 8.576], [6.876, 1.982, 6.219], [2.437, 6.175, 9.673], [3.906, 2.546, 3.832], [5.223, 8.7, 4.39], [9.001, 10.235, 4.429], [1.833, 11.05, 3.829], [10.499, 7.704, 8.855], [7.101, 5.556, 9.205], [1.344, 3.161, 11.644], [0.088, 3.79, 3.362], [0.426, 6.721, 0.994], [9.15, 6.564, 3.359], [8.639, 4.466, 0.638], [0.34, 7.654, 4.768], [4.418, 2.86, 9.29], [5.764, 11.612, 2.333], [4.755, 5.611, 0.55], [1.647, 3.93, 6.809], [0.992, 9.899, 10.432]], "Mg": [[10.367, 1.004, 2.129], [6.78, 8.446, 1.449], [9.068, 8.286, 0.101], [6.019, 10.224, 7.309]], "N": [[5.764, 9.51, 9.182], [9.238, 0.068, 6.365], [9.278, 3.215, 6.809], [4.592, 6.463, 4.689], [1.95, 0.86, 10.789], [6.065, 7.042, 7.427], [0.404, 5.446, 10.713], [9.314, 4.173, 9.922], [5.329, 0.289, 11.638], [3.629, 4.698, 7.931], [1.453, 10.027, 1.352], [1.257, 9.488, 5.525], [8.909, 0.74, 9.276], [2.322, 10.84, 8.211], [7.296, 9.648, 11.453], [7.737, 4.357, 3.052], [2.243, 3.89, 4.527]], "O": [[5.625, 3.707, 5.401], [6.794, 1.524, 3.805], [7.047, 9.496, 5.801], [10.142, 11.006, 0.883], [6.587, 4.578, 11.292], [10.512, 5.266, 2.01], [4.574, 4.632, 2.815], [1.116, 8.187, 8.717], [11.102, 11.16, 3.323], [9.571, 8.231, 5.349], [8.883, 6.233, 7.35], [2.135, 7.508, 3.008], [7.03, 9.751, 2.962], [2.172, 6.354, 5.783], [0.073, 2.277, 1.701], [5.086, 6.726, 10.117], [3.331, 0.698, 5.088], [0.396, 3.038, 9.292], [5.556, 0.505, 7.343], [3.82, 9.749, 11.491], [3.355, 1.062, 2.13], [7.244, 6.771, 4.733], [8.332, 7.469, 10.009], [3.544, 7.654, 7.99], [8.528, 1.944, 1.462], [10.9, 8.375, 11.075], [2.647, 7.226, 0.153], [11.304, 5.275, 7.867], [8.161, 7.049, 1.318], [10.971, 10.474, 8.783], [9.648, 2.04, 3.854], [2.918, 1.94, 7.781], [1.759, 4.932, 2.022], [4.178, 9.855, 6.378], [3.391, 4.154, 10.867], [3.976, 10.08, 2.894], [6.777, 3.122, 8.439], [5.008, 7.726, 1.84], [10.696, 8.484, 2.556], [10.66, 5.313, 5.098], [0.417, 1.823, 6.246], [8.478, 9.439, 8.246]]}}, "structure_relaxed_by_dft": {"cubic_cell_side_angstrom": 11.605, "positions_angstrom": {"Al": [[5.083, 7.779, 8.744], [7.882, 2.592, 3.124], [9.993, 4.952, 6.657], [9.379, 10.927, 8.023], [5.315, 10.295, 10.794], [7.346, 9.0, 9.677], [11.261, 10.075, 1.895], [11.122, 4.469, 9.445]], "Hf": [[7.745, 7.655, 6.424], [2.366, 8.978, 7.167], [8.81, 2.631, 8.694], [3.626, 0.144, 6.967], [10.108, 1.674, 5.702], [3.162, 8.653, 1.518], [2.888, 5.64, 3.748], [4.347, 5.925, 6.643], [2.987, 0.078, 0.581], [6.094, 5.199, 4.088]], "La": [[8.313, 0.237, 11.281], [0.666, 0.769, 8.575], [6.721, 2.173, 6.254], [2.476, 6.033, 9.611], [3.86, 2.457, 3.589], [5.191, 8.756, 4.359], [9.022, 10.139, 4.427], [1.781, 11.055, 3.914], [10.476, 7.781, 8.713], [7.191, 5.488, 9.227], [1.298, 3.054, 0.024], [0.07, 3.729, 3.327], [0.44, 6.71, 0.986], [9.118, 6.591, 3.336], [8.909, 4.237, 0.671], [0.377, 7.567, 4.763], [4.395, 2.69, 9.353], [6.009, 0.002, 2.168], [4.913, 5.528, 0.547], [1.675, 3.78, 6.775], [1.27, 9.645, 10.385]], "Mg": [[10.134, 1.034, 2.114], [6.772, 8.469, 1.42], [9.086, 8.327, 0.063], [6.131, 10.22, 7.328]], "N": [[5.625, 9.448, 9.155], [9.131, 0.067, 6.317], [9.25, 3.206, 6.76], [4.566, 6.536, 4.644], [1.826, 0.734, 10.75], [6.109, 6.919, 7.437], [0.47, 5.286, 10.743], [9.337, 4.155, 9.856], [5.127, 0.385, 0.021], [3.636, 4.53, 7.958], [1.473, 10.073, 1.401], [1.311, 9.408, 5.487], [9.23, 0.724, 9.243], [2.358, 10.659, 8.201], [7.168, 9.732, 11.4], [7.706, 4.396, 3.032], [2.319, 3.773, 4.496]], "O": [[5.675, 4.17, 5.709], [6.5, 1.726, 3.877], [7.018, 9.45, 5.751], [10.008, 10.918, 0.935], [6.756, 4.573, 11.344], [10.496, 5.316, 2.081], [4.561, 4.627, 2.82], [1.19, 8.007, 8.619], [11.06, 11.28, 3.301], [9.596, 8.182, 5.459], [8.887, 6.191, 7.307], [2.17, 7.484, 2.942], [7.09, 9.741, 2.936], [2.185, 6.203, 5.708], [10.972, 2.614, 1.36], [5.077, 6.643, 10.093], [3.388, 0.722, 5.079], [0.387, 2.957, 9.169], [5.552, 0.538, 7.387], [3.704, 9.766, 11.415], [2.561, 1.431, 2.017], [7.208, 6.85, 4.674], [8.31, 7.535, 9.953], [3.595, 7.443, 7.863], [8.148, 1.708, 1.579], [10.923, 8.333, 11.009], [2.499, 7.417, 0.027], [11.333, 5.25, 7.825], [8.201, 7.16, 1.326], [10.904, 10.16, 8.547], [9.461, 2.037, 3.834], [2.873, 1.807, 7.82], [1.68, 4.898, 2.088], [4.226, 9.789, 6.35], [3.444, 4.061, 10.944], [4.018, 10.285, 2.71], [6.842, 2.99, 8.551], [4.999, 7.737, 1.801], [10.719, 8.542, 2.669], [10.681, 5.227, 5.047], [0.404, 1.691, 6.1], [8.243, 9.51, 8.186]]}}, "run_times": ["melt and quench on the learned potential PET-MAD-S 1.6 (with VASP's single points, to correct its pressure), 6 runs (100 to 102 atoms): 5,078 to 5,524 s each on 4 vCPUs (AMD EPYC).", "r²SCAN+rVV10 relaxation in VASP, 6 runs (100 to 102 atoms): 808 to 2,258 s each on 16 vCPUs (AMD EPYC, Intel Xeon).", "r²SCAN response to a field in VASP, 4 runs (100 to 102 atoms): 1,491 to 4,678 s each on 16 vCPUs (AMD EPYC, Intel Xeon).", "r²SCAN+rVV10 force constants in VASP, 4 runs (100 to 102 atoms): 1,178 to 2,326 s each on 16 vCPUs (AMD EPYC, Intel Xeon).", "r²SCAN+rVV10 elastic constants in VASP, 6 runs (100 to 102 atoms): 1,393 to 5,029 s each on 16 vCPUs (AMD EPYC, Intel Xeon).", "HSE06 levels in VASP, 4 runs (100 to 102 atoms): 278 to 538 s each on 16 vCPUs (AMD EPYC, Intel Xeon).", "r²SCAN optical spectrum in VASP, 4 runs (100 to 102 atoms): 1,055 to 1,469 s each on 16 vCPUs (AMD EPYC, Intel Xeon)."]}